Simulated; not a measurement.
{"series": "H in the O vacancy + H on a nearby anion → the vacancy + H₂, in a cell of charge +2, at the vacancy that O134 leaves in a stack of amorphous Al₂O₃ on amorphous InGa₃Zn₂O₈, and in stacks made from the same glass, by the channel's share of In among In and Ga", "what_changes": "the channel's share of In among In and Ga, and with it the glass's own bonds and built-in field, as it rearranged when its cations were replaced. So a change between members is partly an accident of this small cell, and needn't have the sign of the mean over a film", "about": "These values are gathered from the members' own records, and the series may have further members that aren't given here. A pair of members is compared in the methods that have both. The methods disagree on it if two put it in opposite orders, each by more than any stated margin, and it's otherwise too close to tell if one is within that margin. Signs are counted likewise. A percentage is null where the mean size is within the margin. Agreement between methods doesn't show that they're right.", "quantities": [{"quantity": "the barrier from the start, in eV", "methods_and_checks": ["Plane-wave PAW DFT, with waves that fade out about a cutoff of 510 eV and end at 561, the one k-point (¼, ¼, ¼) and 0.01 eV of Gaussian smearing. A learned potential proposed each route, and r²SCAN and HSE06 each relaxed its ends and its elastic band, unless a member's note says otherwise. The other hybrids are single points on HSE06's path, and the other functionals on r²SCAN's. Each member has its own lowest route, so the partner atoms can differ, as well as what the series changes. A route has a start and an end. Each is this route's own local minimum, with the reactants or the products side by side, and their lowest form can lie well under it. Against 10 measured activation energies of H₂'s reaction with dangling bonds and of the H's loss, with zero-point terms, HSE06 was 0.35 eV off on average (16% of their size). That missed our marks, but beat predicting no change between like cases. The others' mean misses were: HISS 0.36 eV (17%), r²SCAN 0.39 eV (18%). At the Si and Ge of a channel, its barriers counted from H₂ in the gas were on average 0.33 eV too low (21%), and its energies to free an H atom 0.48 eV too high (18%). Some of the measured barriers count from H₂ dissolved in the oxide, which could move that first error by 0.1 eV (6%) either way. Those are all in Si, SiGe, SiC or SiO₂, and no other material's, passivant's or step's energy was checked."], "members": [{"member": "25%: a vacancy of O, with amorphous InGa₃Zn₂O₈", "note": "The two paths differ in whether Al172–O229 and Al150–O236 change, so some of the functionals' spread may come from that.", "HSE06": 0.86, "HISS": 0.94, "r²SCAN": 0.77}, {"member": "50%: a vacancy of O, with amorphous InGaZnO₄", "HSE06": 1.43, "HISS": 1.45, "r²SCAN": 1.33}, {"member": "75%: a vacancy of O, with amorphous In₃GaZn₂O₈", "note": "In HSE06 and r²SCAN an atom over 5 Å away moves by over 0.4 Å between the ends, so the energies may include a change in the stack itself. The two paths differ in whether In31–O218, O97–Al187, Ga18–O129 and Al170–O222 change, so some of the functionals' spread may come from that.", "HSE06": 1.14, "HISS": 1.3, "r²SCAN": 0.96}], "agreement": {"margin": 0.05, "all methods": {"on_each_member's_sign": {"agree": 3, "disagree": 0}, "on_each_pair's_order": {"agree": 3, "disagree": 0}}, "HISS against HSE06": {"on_each_member's_sign": {"agree": 3, "disagree": 0}, "on_each_pair's_order": {"agree": 3, "disagree": 0}, "mean_difference": 0.0867, "mean_absolute_difference_as_percent_of_the_mean_size": 7.6, "mean_absolute_difference_in_changes_between_members_as_percent_of_their_mean_size": 24.6}, "r²SCAN against HSE06": {"on_each_member's_sign": {"agree": 3, "disagree": 0}, "on_each_pair's_order": {"agree": 3, "disagree": 0}, "mean_difference": -0.123, "mean_absolute_difference_as_percent_of_the_mean_size": 10.8, "mean_absolute_difference_in_changes_between_members_as_percent_of_their_mean_size": 15.8}}}, {"quantity": "the reverse barrier, in eV", "methods_and_checks": ["Plane-wave PAW DFT, with waves that fade out about a cutoff of 510 eV and end at 561, the one k-point (¼, ¼, ¼) and 0.01 eV of Gaussian smearing. A learned potential proposed each route, and r²SCAN and HSE06 each relaxed its ends and its elastic band, unless a member's note says otherwise. The other hybrids are single points on HSE06's path, and the other functionals on r²SCAN's. Each member has its own lowest route, so the partner atoms can differ, as well as what the series changes. A route has a start and an end. Each is this route's own local minimum, with the reactants or the products side by side, and their lowest form can lie well under it. Against 10 measured activation energies of H₂'s reaction with dangling bonds and of the H's loss, with zero-point terms, HSE06 was 0.35 eV off on average (16% of their size). That missed our marks, but beat predicting no change between like cases. The others' mean misses were: HISS 0.36 eV (17%), r²SCAN 0.39 eV (18%). At the Si and Ge of a channel, its barriers counted from H₂ in the gas were on average 0.33 eV too low (21%), and its energies to free an H atom 0.48 eV too high (18%). Some of the measured barriers count from H₂ dissolved in the oxide, which could move that first error by 0.1 eV (6%) either way. Those are all in Si, SiGe, SiC or SiO₂, and no other material's, passivant's or step's energy was checked."], "members": [{"member": "25%: a vacancy of O, with amorphous InGa₃Zn₂O₈", "note": "The two paths differ in whether Al172–O229 and Al150–O236 change, so some of the functionals' spread may come from that.", "HSE06": 0.54, "HISS": 0.75, "r²SCAN": 0.49}, {"member": "50%: a vacancy of O, with amorphous InGaZnO₄", "HSE06": 0.66, "HISS": 0.78, "r²SCAN": 0.64}, {"member": "75%: a vacancy of O, with amorphous In₃GaZn₂O₈", "note": "In HSE06 and r²SCAN an atom over 5 Å away moves by over 0.4 Å between the ends, so the energies may include a change in the stack itself. The two paths differ in whether In31–O218, O97–Al187, Ga18–O129 and Al170–O222 change, so some of the functionals' spread may come from that.", "HSE06": 1.25, "HISS": 1.27, "r²SCAN": 1.32}], "agreement": {"margin": 0.05, "all methods": {"on_each_member's_sign": {"agree": 3, "disagree": 0}, "on_each_pair's_order": {"agree": 2, "disagree": 0, "too_close_to_tell": 1}}, "HISS against HSE06": {"on_each_member's_sign": {"agree": 3, "disagree": 0}, "on_each_pair's_order": {"agree": 2, "disagree": 0, "too_close_to_tell": 1}, "mean_difference": 0.117, "mean_absolute_difference_as_percent_of_the_mean_size": 14.3, "mean_absolute_difference_in_changes_between_members_as_percent_of_their_mean_size": 26.8}, "r²SCAN against HSE06": {"on_each_member's_sign": {"agree": 3, "disagree": 0}, "on_each_pair's_order": {"agree": 3, "disagree": 0}, "mean_difference": 0.0, "mean_absolute_difference_as_percent_of_the_mean_size": 5.7, "mean_absolute_difference_in_changes_between_members_as_percent_of_their_mean_size": 16.9}}}, {"quantity": "the reaction energy, in eV", "methods_and_checks": ["Plane-wave PAW DFT, with waves that fade out about a cutoff of 510 eV and end at 561, the one k-point (¼, ¼, ¼) and 0.01 eV of Gaussian smearing. A learned potential proposed each route, and r²SCAN and HSE06 each relaxed its ends and its elastic band, unless a member's note says otherwise. The other hybrids are single points on HSE06's path, and the other functionals on r²SCAN's. Each member has its own lowest route, so the partner atoms can differ, as well as what the series changes. A route has a start and an end. Each is this route's own local minimum, with the reactants or the products side by side, and their lowest form can lie well under it. Against 10 measured activation energies of H₂'s reaction with dangling bonds and of the H's loss, with zero-point terms, HSE06 was 0.35 eV off on average (16% of their size). That missed our marks, but beat predicting no change between like cases. The others' mean misses were: HISS 0.36 eV (17%), r²SCAN 0.39 eV (18%). At the Si and Ge of a channel, its barriers counted from H₂ in the gas were on average 0.33 eV too low (21%), and its energies to free an H atom 0.48 eV too high (18%). Some of the measured barriers count from H₂ dissolved in the oxide, which could move that first error by 0.1 eV (6%) either way. Those are all in Si, SiGe, SiC or SiO₂, and no other material's, passivant's or step's energy was checked."], "members": [{"member": "25%: a vacancy of O, with amorphous InGa₃Zn₂O₈", "note": "The two paths differ in whether Al172–O229 and Al150–O236 change, so some of the functionals' spread may come from that.", "HSE06": 0.31, "HISS": 0.18, "r²SCAN": 0.28}, {"member": "50%: a vacancy of O, with amorphous InGaZnO₄", "HSE06": 0.77, "HISS": 0.67, "r²SCAN": 0.69}, {"member": "75%: a vacancy of O, with amorphous In₃GaZn₂O₈", "note": "In HSE06 and r²SCAN an atom over 5 Å away moves by over 0.4 Å between the ends, so the energies may include a change in the stack itself. The two paths differ in whether In31–O218, O97–Al187, Ga18–O129 and Al170–O222 change, so some of the functionals' spread may come from that.", "HISS": 0.03}]}]}